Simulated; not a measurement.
{"formula": "BaSrIn", "space_group": "C2/m", "property": "relaxed structure and formation energy", "method": {"name": "r²SCAN", "program": "dft", "known_error": "On alloys and other crystals with few anions or none in our tests, it missed measured formation enthalpies by 0.05 eV per atom and volumes by 1.5% on average. Its competing phases and elements may have used any of our builds. Put on one zero, their energies agreed within 0.13 meV per atom in nine of ten, but about one magnetic run in fifty ended in another state."}, "notes": ["A learned potential took the relaxation's first steps, and DFT finished it. No distortion of lower symmetry was looked for, except any that an order of spins or orbitals brings, so the crystal may be unstable against one.", "The hull is built from a list of measured and predicted phases of these elements, in the same method. Most of those were relaxed by a learned potential and then loosely by DFT, which in a few left the potential's cell as it was.", "The states at the Fermi level are averaged over about 0.1 eV.", "The formation energy is relative to bcc Ba, fcc Sr (ferromagnetic in r²SCAN, unlike the real metal; the moments lower that metal by about 8 meV per Sr atom) and tetragonal In."], "caution": "Some of these results are doubtful; see the notes after them.", "structure": {"cell": {"a": 17.758, "b": 4.869, "c": 6.792, "beta": 101.25}, "sites": [["Ba", "4i", 0.0835, 0, 0.2846], ["Sr", "4i", 0.3369, 0, 0.177], ["In", "4i", 0.2652, 0, 0.6398]], "relaxed_in": "r²SCAN", "before_relaxation": {"source": "a calculated one from the Alexandria database", "space_group": "C2/m", "cell": {"a": 17.314, "b": 4.977, "c": 6.794, "beta": 100.2}, "sites": [["Ba", "4i", 0.0845, 0, 0.2858], ["Sr", "4i", 0.3397, 0, 0.1763], ["In", "4i", 0.2655, 0, 0.6449]]}}, "values": {"formation_energy_eV_per_atom": -0.382, "energy_above_hull_meV_per_atom": 53, "cohesive_energy_eV_per_atom": 2.46, "band_gap_eV": 0.0, "states_at_fermi_level_per_eV_per_atom": 0.41, "unenhanced_sommerfeld_coefficient_mJ_per_K2_per_mol_of_atoms": 0.95, "density_g_per_cm3": 3.92, "volume_Å3_per_atom": 48.0, "magnetic_order": "ferrimagnetic", "kind_of_order_is_decided_in_this_method": true, "net_moment_μB_per_formula_unit": 0.0, "dimensions_of_bonding": 3, "is_polar": false, "nearest_neighbours_Å": {"In–In": 3.07, "Sr–In": 3.41, "Ba–In": 3.59}, "neighbours": {"Ba": "3 In (2 at 3.59 and 1 at 3.63 Å), 2 Ba at 4.39 and 4.55 Å and 4 Sr (2 at 4.39 and 2 at 4.41 Å)", "Sr": "4 In (2 at 3.41, 1 at 3.61 and 1 at 3.62 Å), 2 Sr at 4.28 Å and 4 Ba (2 at 4.39 and 2 at 4.41 Å)", "In": "2 In at 3.07 Å (105° apart), 4 Sr (2 at 3.41, 1 at 3.61 and 1 at 3.62 Å) and 3 Ba (2 at 3.59 and 1 at 3.63 Å)"}, "lowest_mixture_of_other_formulas": [{"formula": "Sr28In11", "space_group": "Imm2", "share_of_atoms": 0.464, "formation_energy_eV_per_atom": -0.388, "structure_is_from": "the Materials Project"}, {"formula": "Ba28In11", "space_group": "Imm2", "share_of_atoms": 0.3, "formation_energy_eV_per_atom": -0.395, "structure_is_by_analogy": true}, {"formula": "BaIn", "space_group": "Cmcm", "share_of_atoms": 0.235, "formation_energy_eV_per_atom": -0.579, "structure_is_from": "the Materials Project"}], "energy_above_that_mixture_meV_per_atom": 53}, "notes_on_the_results": {"notes": ["Another structure of this formula, one from Alexandria in space group Pnma, lies 32 meV per atom below the crystal. That structure has a formation energy of −0.413 eV per atom and 42.0 Å³ per atom, and is listed with 12 atoms in its primitive cell. On its own mesh of k-points, that structure's gap is zero in r²SCAN.", "DFT often gives a metal weak moments that the real one lacks, so this one's may not be real."]}, "run_times": {"relaxation_and_ground_state": ["The learned potential PET-MAD, first guess at the structure, which DFT may not use (6 atoms): 21 s on 4 vCPUs (AMD EPYC).", "r²SCAN single point, 4 runs (6 atoms): from 18 s (120 k-points, light settings) to 50 s (120 k-points, spin-polarised, light settings) on 4 vCPUs (Intel Xeon), summing to 2.3 min.", "r²SCAN relaxation, 4 runs (6 atoms): from 16 s (162 k-points, 8 steps) to 55 s (162 k-points, spin-polarised, 7 steps) on 16 vCPUs (Intel Xeon), summing to 2.4 min.", "r²SCAN single point with band energies (6 atoms, 360 k-points, bands at 225 k-points, spin-polarised): 67 s on 16 vCPUs (Intel Xeon).", "Together these used 66 vCPU-minutes."]}}